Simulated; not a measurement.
{"material": "ZnO with Mg on 50% of the cation sites, stress-free", "series": ["ZnO with n Mg on cation sites, in a cell of 48 formula units, stress-free: the number n changes", "Wurtzites with 24 Mg on cation sites, in a cell of 48 formula units, stress-free: the host changes", "ZnO with 24 X on cation sites, in a cell of 48 formula units, stress-free: the element X changes", "ZnO with 24 Mg on cation sites, in a cell of 48 formula units, stress-free: the dopants' arrangement changes"], "method": "Plane-wave PAW DFT in our DFT code, with static nuclei, in a neutral periodic cell of 48 formula units, Zn24Mg24O48. Structures were searched with the learned potential PET-MAD, which also proposed the steps, and relaxed on r²SCAN+rVV10's forces at the k-point (¼, ¼, ¼). Values in r²SCAN, PBEsol and LDA are each relaxed again in that functional, on its own lattice, and HSE06's are single points on the r²SCAN+rVV10 structures. Energies, gaps and charges are taken on four k-points that include Γ, after a search for lower electronic states, which also tries spin in the main method, and in the others if the gap is narrow. A gap is between the last filled and the first empty level there, a defect's included. The smooth cutoff is centred at 570 eV, or 510 eV in HSE06. The cell's size and c/a are free, and it keeps its hexagonal or cubic shape. The cations are in one fixed quasi-random arrangement. Coordinations are Hoppe's effective ones, with their weighted bond lengths. The layered structure is the wurtzite's own cell, relaxed with each column's mean buckling held at zero, so it needn't be a minimum. Rock salt and zinc blende have a quasi-random arrangement of their own. Two cells' levels are lined up by the mean electrostatic potential at their O atoms. There is no vibrational, surface or interface energy.", "known_errors": ["The checks against measurements give mean differences, for r²SCAN+rVV10 unless another method is named. Our marks were set beforehand. A value's is in brackets, and changes between compositions or stresses have to be within 50% of their size, with 80% going the right way.", "The lattice constant a, against AlScN and GaScN films: 0.8% off on 13 values (mark 1%); the changes are 31% off; 9 of 9 go the right way. This met our marks.", "The ratio c/a, against AlScN, AlBN, GaScN and ZnMgO films: 0.9% off on 20 values (mark 1.5%); the changes are 33% off; 12 of 12 go the right way. This met our marks.", "The HSE06 gap, against AlScN, AlBN, AlYN and ZnMgO films: 12% off on 13 values (mark 10%); the changes are 39% off; 7 of 8 go the right way. This missed our marks.", "The dopant's share past which rock salt is lower than wurtzite, against where it first appears in films: 33% off on 4 values (mark 25%). This missed our marks. It's 49% against 35 to 40% in AlScN, 37% against 58% in ZnMgO, and 19% against 30% in AlCrN.", "Other dopants weren't checked, nor the effects of vacancies or strain.", "VASP's r²SCAN+rVV10 differs by 1% on 7 energies (of 339 meV per formula unit on average).", "In undoped crystals, on 33 energies (of 350 meV per formula unit on average), the differences from the RPA are 3% for r²SCAN+rVV10, 5% for r²SCAN, 9% for PBEsol, 6% for LDA and 4% for HSE06.", "A doped cell's stress-free phases are searched twice, the second time harder. So a lower form may remain.", "Another quasi-random arrangement of the dopants changed 36 energies between phases by 5% on average, and 27 meV per formula unit at most."], "energy_over_the_wurtzite_phase_meV_per_formula_unit": {"layered hexagonal (held flat)": {"r²SCAN+rVV10": 6.1, "r²SCAN": 17.5, "PBEsol": 18.9, "LDA": 9.2, "HSE06": 31.3, "methods_agree_on_the_sign": "yes"}, "rock salt": {"r²SCAN+rVV10": -54.2, "r²SCAN": -7.3, "PBEsol": -4.0, "LDA": -33.4, "HSE06": 40.6, "methods_agree_on_the_sign": "no"}, "zinc blende": {"r²SCAN+rVV10": 36.1, "r²SCAN": 36.4, "PBEsol": 32.0, "LDA": 31.4, "HSE06": 40.5, "methods_agree_on_the_sign": "yes"}}, "lowest_of_these": {"r²SCAN+rVV10": "rock salt", "r²SCAN": "rock salt", "PBEsol": "rock salt", "LDA": "rock salt", "HSE06": "wurtzite"}, "changes": {"from": "ZnO, stress-free", "the layered hexagonal (held flat) phase's energy over the wurtzite phase's, in meV per formula unit": {"r²SCAN+rVV10": -101.5, "r²SCAN": -101.3, "PBEsol": -102.8, "LDA": -115.2, "HSE06": -99.9, "methods_agree_on_the_sign": "yes"}, "the rock salt phase's energy over the wurtzite phase's, in meV per formula unit": {"r²SCAN+rVV10": -205.9, "r²SCAN": -213.2, "PBEsol": -228.2, "LDA": -250.1, "HSE06": -222.8, "methods_agree_on_the_sign": "yes"}, "the zinc blende phase's energy over the wurtzite phase's, in meV per formula unit": {"r²SCAN+rVV10": 18.7, "r²SCAN": 18.4, "PBEsol": 18.0, "LDA": 18.2, "HSE06": 17.6, "methods_agree_on_the_sign": "yes"}, "the wurtzite phase's gap, in eV": {"r²SCAN+rVV10": 1.23, "r²SCAN": 1.22, "PBEsol": 1.14, "LDA": 1.17, "HSE06": 1.14, "methods_agree_on_the_sign": "yes"}, "the wurtzite phase's last filled and first empty levels, in eV": {"HSE06": [-0.87, 0.28]}}, "phases": {"wurtzite": {"search": "PET-MAD relaxed 51 starts, of which 51 kept this phase, and r²SCAN+rVV10 refined 2.", "r²SCAN+rVV10": {"a_A": 3.247, "c_A": 5.132, "c_over_a": 1.581, "mean_u": 0.3854, "least_and_most_buckling_of_a_column_A": [0.58, 0.59], "volume_per_cation_site_A3": 23.43, "by_element": {"Zn": {"coordination": 4.0, "bond_A": 1.974, "bader_charge_e": 1.27}, "Mg": {"coordination": 4.0, "bond_A": 1.963, "bader_charge_e": 1.73}, "O": {"coordination": 4.0, "bond_A": 1.968, "bader_charge_e": -1.5}}}, "r²SCAN": {"a_A": 3.254, "c_A": 5.151}, "PBEsol": {"a_A": 3.255, "c_A": 5.155}, "LDA": {"a_A": 3.215, "c_A": 5.093}, "gap_eV": {"r²SCAN+rVV10": 2.44, "r²SCAN": 2.48, "PBEsol": 1.86, "LDA": 1.98, "HSE06": 3.71}}, "layered hexagonal (held flat)": {"r²SCAN+rVV10": {"a_A": 3.453, "c_A": 4.285, "c_over_a": 1.241, "mean_u": 0.5, "least_and_most_buckling_of_a_column_A": [0.0, 0.0], "volume_per_cation_site_A3": 22.12, "by_element": {"Zn": {"coordination": 4.7, "bond_A": 2.041, "bader_charge_e": 1.3}, "Mg": {"coordination": 4.8, "bond_A": 2.031, "bader_charge_e": 1.74}, "O": {"coordination": 4.8, "bond_A": 2.036, "bader_charge_e": -1.52}}}, "r²SCAN": {"a_A": 3.46, "c_A": 4.297}, "PBEsol": {"a_A": 3.461, "c_A": 4.308}, "LDA": {"a_A": 3.421, "c_A": 4.248}, "gap_eV": {"r²SCAN+rVV10": 2.21, "r²SCAN": 2.25, "PBEsol": 1.64, "LDA": 1.76, "HSE06": 3.46}, "last_filled_and_first_empty_levels'_shifts_from_the_wurtzite_phase_eV": {"HSE06": [0.43, 0.17]}}, "rock salt": {"search": "PET-MAD relaxed 51 starts, of which 51 kept this phase, and r²SCAN+rVV10 refined 2.", "r²SCAN+rVV10": {"a_A": 4.226, "volume_per_cation_site_A3": 18.87, "by_element": {"Zn": {"coordination": 6.0, "bond_A": 2.124, "bader_charge_e": 1.32}, "Mg": {"coordination": 6.0, "bond_A": 2.102, "bader_charge_e": 1.75}, "O": {"coordination": 6.0, "bond_A": 2.112, "bader_charge_e": -1.53}}}, "r²SCAN": {"a_A": 4.237}, "PBEsol": {"a_A": 4.24}, "LDA": {"a_A": 4.188}, "gap_eV": {"r²SCAN+rVV10": 2.76, "r²SCAN": 2.76, "PBEsol": 2.0, "LDA": 2.24, "HSE06": 3.95}, "last_filled_and_first_empty_levels'_shifts_from_the_wurtzite_phase_eV": {"HSE06": [0.57, 0.8]}}, "zinc blende": {"search": "PET-MAD relaxed 51 starts, of which 51 kept this phase, and r²SCAN+rVV10 refined 2.", "r²SCAN+rVV10": {"a_A": 4.543, "volume_per_cation_site_A3": 23.45, "by_element": {"Zn": {"coordination": 4.0, "bond_A": 1.973, "bader_charge_e": 1.26}, "Mg": {"coordination": 4.0, "bond_A": 1.962, "bader_charge_e": 1.73}, "O": {"coordination": 4.0, "bond_A": 1.967, "bader_charge_e": -1.49}}}, "r²SCAN": {"a_A": 4.555}, "PBEsol": {"a_A": 4.557}, "LDA": {"a_A": 4.501}, "gap_eV": {"r²SCAN+rVV10": 2.36, "r²SCAN": 2.4, "PBEsol": 1.78, "LDA": 1.91, "HSE06": 3.62}, "last_filled_and_first_empty_levels'_shifts_from_the_wurtzite_phase_eV": {"HSE06": [-0.02, -0.12]}}}, "r²SCAN+rVV10_structure_of_the_wurtzite_phase": {"cell_A": [[9.742, 0.0, 0.0], [0.0, 11.249, 0.0], [0.0, 0.0, 10.265]], "fractional_positions": {"Zn": "0.9988 0.9977 0.9995; 0.1690 0.2492 0.9997; 0.0014 0.0009 0.5002; 0.1645 0.2517 0.4997; 0.9999 0.1673 0.7506; 0.1688 0.4161 0.7517; 0.0000 0.6651 0.2487; 0.9994 0.4982 0.5007; 0.0011 0.6669 0.7505; 0.3337 0.1680 0.2513; 0.4997 0.4165 0.2511; 0.5019 0.2505 0.5015; 0.5008 0.9166 0.2499; 0.4979 0.9173 0.7516; 0.8320 0.2494 0.0009; 0.6651 0.0004 0.5009; 0.8334 0.2493 0.5002; 0.6662 0.1673 0.7514; 0.8330 0.4168 0.7508; 0.6646 0.4997 0.0000; 0.8327 0.9153 0.2509; 0.6695 0.5007 0.4994; 0.8330 0.7473 0.5005; 0.6674 0.6671 0.7520", "Mg": "0.9991 0.1656 0.2468; 0.1668 0.4164 0.2484; 0.9998 0.4993 0.9978; 0.1661 0.7496 0.0005; 0.1647 0.9161 0.2508; 0.1652 0.7495 0.5003; 0.1660 0.9174 0.7505; 0.3327 0.0020 0.0011; 0.4995 0.2520 0.9991; 0.3337 0.0008 0.4993; 0.3335 0.1665 0.7485; 0.5019 0.4177 0.7484; 0.3356 0.5005 0.0006; 0.4989 0.7508 0.9993; 0.3338 0.6669 0.2521; 0.3322 0.5000 0.5006; 0.5015 0.7500 0.5013; 0.3320 0.6663 0.7513; 0.6681 0.9990 0.9983; 0.6659 0.1660 0.2495; 0.8328 0.4164 0.2478; 0.8356 0.7500 0.9979; 0.6673 0.6674 0.2486; 0.8335 0.9181 0.7473", "O": "0.9994 0.9991 0.1927; 0.1659 0.2497 0.1930; 0.9998 0.1666 0.4392; 0.1670 0.4176 0.4402; 0.0003 0.0006 0.6930; 0.1668 0.2500 0.6926; 0.0001 0.1663 0.9441; 0.1682 0.4173 0.9452; 0.9998 0.4982 0.1897; 0.1679 0.7500 0.1931; 0.0000 0.6654 0.4424; 0.1678 0.9160 0.4428; 0.0010 0.4993 0.6941; 0.1674 0.7511 0.6926; 0.0010 0.6658 0.9434; 0.1681 0.9161 0.9429; 0.3317 0.0001 0.1937; 0.5004 0.2500 0.1910; 0.3334 0.1677 0.4450; 0.5000 0.4176 0.4450; 0.3316 0.0005 0.6916; 0.4998 0.2510 0.6947; 0.3351 0.1668 0.9402; 0.4992 0.4170 0.9399; 0.3330 0.5008 0.1931; 0.4998 0.7492 0.1921; 0.3335 0.6671 0.4447; 0.4992 0.9162 0.4434; 0.3348 0.5005 0.6926; 0.4991 0.7495 0.6937; 0.3328 0.6668 0.9434; 0.4991 0.9177 0.9448; 0.6671 0.0001 0.1906; 0.8324 0.2496 0.1939; 0.6666 0.1663 0.4410; 0.8338 0.4157 0.4400; 0.6658 0.0004 0.6942; 0.8330 0.2502 0.6926; 0.6651 0.1661 0.9449; 0.8328 0.4165 0.9437; 0.6665 0.5005 0.1934; 0.8335 0.7494 0.1900; 0.6660 0.6671 0.4403; 0.8331 0.9161 0.4448; 0.6677 0.5010 0.6922; 0.8339 0.7507 0.6938; 0.6668 0.6680 0.9454; 0.8326 0.9155 0.9389"}}, "run_times": ["one phase's search with PET-MAD, and its r²SCAN+rVV10 relaxations in our DFT code, 3 runs (96 atoms): 93 to 120 s each on 4 vCPUs (AMD EPYC).", "one phase's search with PET-MAD, and its r²SCAN+rVV10 relaxations in our DFT code, 3 runs (96 atoms): 87 to 136 s each on 8 vCPUs (AMD EPYC).", "one route's r²SCAN+rVV10 relaxations and elastic bands in our DFT code, with starts and steps from PET-MAD (96 atoms): 641 s on 4 vCPUs (AMD EPYC).", "r²SCAN+rVV10 single points in our DFT code, with a search for lower electronic states and Bader charges (96 atoms): 359 s on 8 vCPUs (AMD EPYC).", "the phases, bands and saddle relaxed again in r²SCAN, in our DFT code, with steps from PET-MAD (96 atoms): 718 s on 4 vCPUs (AMD EPYC).", "r²SCAN single points in our DFT code, with a search for lower electronic states (96 atoms): 93 s on 8 vCPUs (AMD EPYC).", "the phases, bands and saddle relaxed again in PBEsol, in our DFT code, with steps from PET-MAD (96 atoms): 365 s on 4 vCPUs (AMD EPYC).", "PBEsol single points in our DFT code, with a search for lower electronic states (96 atoms): 84 s on 8 vCPUs (AMD EPYC).", "the phases, bands and saddle relaxed again in LDA, in our DFT code, with steps from PET-MAD (96 atoms): 359 s on 4 vCPUs (AMD EPYC).", "LDA single points in our DFT code, with a search for lower electronic states (96 atoms): 67 s on 8 vCPUs (AMD EPYC).", "HSE06 single points in our DFT code, with a search for lower electronic states (96 atoms): 44 s on one H200."]}